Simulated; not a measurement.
{"formula": "Hf4CN3", "space_group": "Pm-3m", "property": "Bader charges", "method": {"name": "r²SCAN, with Bader's analysis of the density", "program": "our DFT code", "known_error": "In our tests on over 100 crystals, our DFT code's and VASP's mean charges of an element differed by 0.01 e in the median, and by about 0.3 e at most, in perchlorates, where our DFT code's match a calculation with all the electrons."}, "notes": ["A Bader charge is not an oxidation state: in a salt it's usually smaller, and in an alloy it also counts how the atoms share the space.", "Our own script averages the atoms' charges, and gives any maximum of the density on a bond between two like atoms of a non-metal or metalloid to those atoms.", "Electrons between the atoms, as in an electride, count as an atom's unless the density has a maximum there.", "The values leave out spin–orbit coupling."], "structure": {"cell": {"a": 4.554}, "sites": [["Hf", "1a", 0, 0, 0], ["Hf", "3c", 0, 0.5, 0.5], ["C", "1b", 0.5, 0.5, 0.5], ["N", "3d", 0.5, 0, 0]], "relaxed_in": "r²SCAN", "starting_structure": "a calculated one from the Alexandria database"}, "values": {"mean_charges_e": {"Hf": 2.05, "C": -2.23, "N": -1.99}, "mean_basin_volumes_Å3": {"Hf": 11.1, "C": 13.6, "N": 12.2}}, "ground_state": {"method": "r²SCAN", "program": "our DFT code", "energy_above_hull_meV_per_atom": 13, "magnetic_order": "none"}, "run_times": {"this_property": ["Our DFT code, r²SCAN single point with Bader charges (8 atoms, 11×11×11 k-mesh): 7 s on 4 vCPUs (AMD EPYC)."]}}